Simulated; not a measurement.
{"formula": "CsScMo2O8", "space_group": "P-3m1", "property": "electric field gradients and quadrupole couplings", "method": {"name": "r²SCAN", "program": "dft", "known_error": "In our tests on 74 crystals, 83 quadrupole couplings of various elements lay typically 10% from the measured ones, and within 25% four times in five, though small ones can be far off."}, "notes": ["The gradients are for atoms at rest. Vzz is the tensor's principal value of largest size. A coupling is the size of eQVzz/h, for the isotope's tabulated quadrupole moment Q (Stone, IAEA, INDC(NDS)-0833, 2021). A site's number counts its element's sites in the structure's order.", "The remaining notes are on the crystal's structure and ground state.", "In a wide-gap oxide of Ti, V, Nb, Ta, Mo or W, the gap in r²SCAN is typically 0 to 15% below the measured edge of absorption, by our tests."], "structure": {"cell": {"a": 5.837, "c": 8.083}, "sites": [["Cs", "1a", 0, 0, 0], ["Sc", "1b", 0, 0, 0.5], ["Mo", "2d", "1/3", "2/3", 0.2777], ["O", "2d", "1/3", "2/3", 0.0646], ["O", "6i", 0.1662, 0.8338, 0.3464]], "relaxed_in": "r²SCAN", "starting_structure": "a calculated one from the Materials Cloud three-dimensional crystals database, as copied in the data set Massive Atomic Diversity"}, "values": {"sites": {"Cs": {"Vzz_1e21_V_per_m2": -4.41, "asymmetry": 0.0, "isotope": "133Cs", "quadrupole_coupling_size_MHz": 0.366, "highest_NQR_line_MHz": 0.078}, "Sc": {"Vzz_1e21_V_per_m2": -0.66, "asymmetry": 0.0, "Vzz_axis": "along c", "isotope": "45Sc", "quadrupole_coupling_size_MHz": 3.51, "highest_NQR_line_MHz": 0.753}, "Mo": {"Vzz_1e21_V_per_m2": 2.44, "asymmetry": 0.0, "isotope": "95Mo", "quadrupole_coupling_size_MHz": 1.3, "highest_NQR_line_MHz": 0.389}, "O1": {"Vzz_1e21_V_per_m2": 0.65, "asymmetry": 0.0, "isotope": "17O", "quadrupole_coupling_size_MHz": 0.404, "highest_NQR_line_MHz": 0.121}, "O2": {"Vzz_1e21_V_per_m2": 2.71, "asymmetry": 0.45, "isotope": "17O", "quadrupole_coupling_size_MHz": 1.67, "highest_NQR_line_MHz": 0.484}}}, "ground_state": {"method": "r²SCAN", "program": "dft", "energy_above_hull_meV_per_atom": 0, "magnetic_order": "none"}, "run_times": {"this_property": ["r²SCAN single point with electric field gradients (12 atoms, 240 k-points): 11 s on 4 vCPUs (AMD EPYC)."]}}